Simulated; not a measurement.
{"material": "amorphous SiO₂/largely crystalline HfO₂ with an oxide layer of 75% Sr and 25% B", "family": "dipole layers between amorphous silica and largely crystalline hafnia", "design": {"dopant": "B", "codopant": "Sr", "share": 75}, "added_cations_1e14_per_cm2": {"B": 1.81, "Sr": 5.44}, "method": "Learned potentials made this structure. NEP89 quenched the two films, and PET-MAD relaxed them, and then, with every mass set to 25 u, melted the middle of the stack at 5000 K, held it at 3200 K for 4.5 ps, cooled it to 1400 K in 9 ps and then to 100 K, and relaxed it. r²SCAN at 500 eV (PAW, Γ point, dipole correction) then relaxed it for up to 12 steps, towards 0.12 eV/Å. Atoms tagged 0 stayed where the potentials put them, and those tagged 2 moved as one body. The undoped stacks' and crystalline oxides' values were calculated beforehand in the DFT code, with the same PAW files. A threshold shift is the vacuum step of a blank, which is the same stack with a layer of HfO₂, less this stack's.", "check_against_measurements": "This method missed its check: for six elements, differences between mean shifts were 0.32 V off, where 0.25 was allowed and predicting no change gives 0.44. That supports a large change's direction, and not its size. The other quantities are unchecked. No measured shift was compared for B. Measured with Sr alone, in other stacks: the most negative of five caps of unknown dose (Kirsch et al., Applied Physics Letters, 2008), whose shifts were 0.25 to 0.6 V in size (Sivasubramani et al., VLSI Symposium 2007).", "limits": "There is no silicon channel, gate metal or fixed charge, and the layer was put at the interface by hand. The potentials have no explicit long-range electrostatics. PET-MAD's energies favour large dipoles more than r²SCAN's do, so it probably exaggerates differences between layers. The slab's free faces can set its gap. The melt's height is fixed by an assumed volume for each oxide, which the added thickness mostly repeats.", "note": "This is one small glass. Its step scatters from glass to glass by 0.6 to 1.2 V, depending on the layer, so only the mean of many is a prediction. A state's shares are as the DFT code divides it among the atoms, and another division would give other shares.", "zero_of_the_shifts": "The blank only adds HfO₂ to HfO₂, which should shift nothing, yet its vacuum step lies 0.26 ± 0.05 V from that of the stack with no layer, for an unknown cause. So the zero of these shifts is unsure by about that much, and those from the blank were mostly more negative than the measured ones.", "threshold_shift_of_all_cells_V": {"mean": -0.932, "standard_error": 0.089, "cells": 127, "mean_from_the_stack_with_no_layer": -0.661}, "r2SCAN": {"vacuum_step_hafnia_less_silica_eV": -0.364, "slab_gap_eV": 3.905, "highest_filled_state_shares": {"O": 0.96, "Si": 0.01, "Hf": 0.0, "Sr": 0.02, "B": 0.0}, "lowest_empty_state_shares": {"O": 0.6, "Si": 0.06, "Hf": 0.07, "Sr": 0.24, "B": 0.03}, "threshold_shift_V": -1.018, "largest_force_left_eV_per_angstrom": 0.534, "dopants": {"B": {"effective_coordination_number": 2.9, "oxygen_bond_angstrom": 1.367, "share_of_its_oxygens_on_Si": 0.33, "share_of_its_oxygens_on_Hf": 0.5}, "Sr": {"effective_coordination_number": 4.8, "oxygen_bond_angstrom": 2.52, "share_of_its_oxygens_on_Si": 0.52, "share_of_its_oxygens_on_Hf": 0.57}}, "Si_O_Si_bridges": 42, "oxygens_on_one_Si": 12, "O_O_bonds": 0}, "structure_from_the_learned_potentials": {"cell_angstrom": [10.5, 10.5, 29.0], "elements": "O O O O O O O O Si O Si O O O Si O Si O O Si O Si O O Si Si Si O O O Si O O O Si O Si O O O Si O O O O O O O O Si Si Si Si O Si O O O O Si O O Si O Si O Si O O O Si Si Hf O O Hf Hf O O O O Hf O O O O O Hf O Hf O O O O Hf O O Hf O Hf O Hf O O O O O O Hf O O O O Hf Hf Hf O Hf O O Hf O O O Hf O Hf O O O Hf Hf O O Hf O Hf O O O Hf O Hf O O O O Sr B O Sr O O O Sr Sr Sr O B O Sr", "tags": "00101010110110110010100000011110010101010110100010100010111100111010101121212222121221211112112121121212221122221211212211212212212211211112121111111111111111111", "positions_angstrom": [[5.346, 7.885, 5.524], [6.791, 5.822, 5.925], [6.276, 0.834, 10.351], [0.037, 2.566, 6.74], [8.145, 9.466, 10.186], [3.437, 4.273, 8.159], [8.107, 6.873, 11.332], [1.665, 0.792, 5.772], [3.784, 9.197, 11.302], [1.558, 3.821, 16.482], [1.586, 2.216, 6.534], [7.227, 4.984, 9.852], [0.582, 10.312, 10.164], [2.336, 8.826, 7.271], [7.628, 0.395, 9.568], [0.323, 2.357, 11.155], [7.77, 0.373, 6.373], [4.191, 5.452, 5.901], [5.567, 5.835, 11.681], [1.474, 7.513, 7.747], [5.283, 2.495, 12.208], [8.383, 5.905, 6.194], [7.542, 0.557, 7.968], [5.347, 9.317, 7.721], [9.937, 8.491, 5.984], [5.214, 8.133, 8.835], [2.143, 9.734, 5.91], [5.052, 7.706, 16.38], [4.845, 8.538, 12.337], [4.019, 8.633, 9.805], [10.084, 0.904, 10.891], [5.153, 6.782, 7.92], [8.458, 3.424, 8.06], [9.631, 0.486, 12.364], [2.932, 2.97, 8.974], [3.917, 0.308, 11.411], [5.375, 6.476, 6.323], [5.616, 9.931, 14.327], [8.534, 5.994, 7.82], [2.222, 8.837, 11.644], [9.028, 3.075, 6.562], [2.027, 1.728, 18.056], [9.903, 4.622, 9.787], [8.937, 9.77, 6.074], [1.958, 3.77, 10.024], [9.098, 7.178, 5.448], [3.725, 9.862, 5.468], [1.899, 6.135, 6.967], [8.81, 1.413, 10.026], [8.52, 4.809, 8.93], [6.08, 8.695, 13.394], [2.922, 4.879, 6.728], [5.168, 9.394, 6.092], [10.449, 7.977, 7.439], [1.554, 2.221, 16.578], [0.84, 8.941, 5.205], [6.36, 7.641, 9.832], [0.627, 4.823, 12.068], [10.115, 3.382, 14.03], [0.294, 4.851, 13.725], [6.382, 10.398, 5.659], [2.355, 1.893, 7.921], [0.939, 8.743, 10.604], [4.137, 2.31, 9.789], [6.706, 6.286, 10.714], [8.192, 1.866, 5.865], [4.924, 1.545, 10.986], [2.261, 3.598, 5.936], [1.384, 7.679, 9.416], [8.988, 4.465, 5.71], [0.514, 3.939, 10.731], [8.491, 8.437, 11.424], [3.967, 2.367, 23.37], [2.26, 1.333, 15.445], [2.678, 4.12, 23.74], [5.579, 7.748, 18.378], [1.301, 4.119, 22.27], [0.179, 9.37, 21.973], [7.959, 5.863, 21.779], [7.954, 9.364, 21.778], [4.081, 0.654, 19.956], [3.964, 9.367, 23.37], [9.164, 4.118, 19.128], [5.432, 5.868, 21.972], [5.118, 7.618, 23.791], [6.806, 4.171, 20.157], [2.705, 9.368, 21.787], [5.474, 4.147, 18.548], [9.268, 6.46, 17.58], [2.427, 5.708, 16.252], [4.223, 6.013, 14.967], [7.923, 7.616, 23.731], [6.815, 0.632, 20.088], [1.832, 5.072, 14.275], [1.301, 7.62, 22.271], [9.664, 9.331, 17.92], [2.673, 0.618, 23.741], [2.994, 9.364, 19.714], [1.446, 5.854, 18.154], [3.969, 5.867, 23.368], [9.289, 0.803, 19.584], [6.552, 4.119, 22.265], [1.699, 9.376, 18.125], [10.364, 7.62, 23.795], [5.12, 4.118, 23.792], [2.675, 7.62, 23.743], [4.373, 9.484, 18.197], [1.655, 4.02, 20.164], [9.212, 9.367, 23.362], [2.709, 5.871, 21.786], [0.182, 2.37, 21.974], [5.428, 9.37, 21.975], [4.431, 2.455, 18.198], [9.214, 2.369, 23.363], [5.554, 0.72, 18.407], [0.361, 0.44, 18.418], [5.115, 0.619, 23.794], [2.991, 2.41, 19.736], [7.922, 0.62, 23.727], [10.362, 0.619, 23.791], [0.411, 7.602, 18.302], [6.63, 5.894, 18.133], [7.925, 4.121, 23.74], [6.852, 7.662, 20.07], [6.545, 0.62, 22.262], [7.956, 2.377, 21.779], [8.234, 9.362, 19.596], [0.184, 5.871, 21.978], [10.366, 4.117, 23.793], [1.498, 0.547, 20.166], [1.299, 0.619, 22.269], [9.214, 5.867, 23.365], [1.562, 7.619, 20.09], [1.447, 7.446, 16.223], [6.548, 7.619, 22.261], [4.059, 7.477, 19.672], [2.785, 5.723, 19.645], [6.893, 9.354, 18.122], [3.931, 5.396, 17.772], [2.707, 2.366, 21.788], [8.236, 5.947, 19.457], [5.429, 2.37, 21.974], [8.124, 2.513, 19.7], [10.476, 1.711, 16.788], [9.786, 5.917, 14.374], [7.264, 1.092, 14.871], [6.928, 2.519, 18.12], [9.545, 4.139, 16.651], [5.139, 6.969, 15.251], [9.391, 7.619, 19.823], [3.983, 4.725, 12.825], [7.584, 8.923, 12.75], [4.165, 4.171, 20.045], [10.128, 8.322, 11.482], [7.762, 2.14, 12.932], [8.952, 7.726, 15.52], [0.944, 1.52, 13.527], [6.174, 7.348, 14.334], [6.171, 0.438, 15.232], [5.411, 0.584, 16.346], [3.328, 9.601, 16.035]]}, "structure_after_r2SCAN": {"cell_angstrom": [10.5, 10.5, 29.0], "elements": "O O O O O O O O Si O Si O O O Si O Si O O Si O Si O O Si Si Si O O O Si O O O Si O Si O O O Si O O O O O O O O Si Si Si Si O Si O O O O Si O O Si O Si O Si O O O Si Si Hf O O Hf Hf O O O O Hf O O O O O Hf O Hf O O O O Hf O O Hf O Hf O Hf O O O O O O Hf O O O O Hf Hf Hf O Hf O O Hf O O O Hf O Hf O O O Hf Hf O O Hf O Hf O O O Hf O Hf O O O O Sr B O Sr O O O Sr Sr Sr O B O Sr", "tags": "00101010110110110010100000011110010101010110100010100010111100111010101121212222121221211112112121121212221122221211212211212212212211211112121111111111111111111", "positions_angstrom": [[5.346, 7.885, 5.524], [6.791, 5.822, 5.925], [6.262, 0.644, 10.286], [0.037, 2.566, 6.74], [8.231, 9.291, 9.907], [3.437, 4.273, 8.159], [8.094, 6.736, 11.232], [1.665, 0.792, 5.772], [3.755, 9.146, 11.284], [2.652, 3.155, 16.333], [1.586, 2.216, 6.534], [7.142, 4.931, 9.738], [0.626, 10.242, 10.076], [2.336, 8.826, 7.271], [7.658, 0.267, 9.534], [0.265, 2.327, 11.078], [7.77, 0.373, 6.373], [4.191, 5.452, 5.901], [5.473, 5.746, 11.562], [1.474, 7.513, 7.747], [5.407, 2.335, 12.131], [8.383, 5.905, 6.194], [7.542, 0.557, 7.968], [5.347, 9.317, 7.721], [9.937, 8.491, 5.984], [5.214, 8.133, 8.835], [2.143, 9.734, 5.91], [6.255, 6.997, 16.224], [4.805, 8.503, 12.338], [4.004, 8.602, 9.781], [10.194, 0.83, 10.899], [5.153, 6.782, 7.92], [8.458, 3.424, 8.06], [9.775, 0.296, 12.331], [2.932, 2.97, 8.974], [3.899, 0.25, 11.34], [5.375, 6.476, 6.323], [5.938, 9.749, 14.242], [8.534, 5.994, 7.82], [2.211, 8.746, 11.609], [9.028, 3.075, 6.562], [2.862, 1.022, 17.896], [9.848, 4.631, 9.897], [8.937, 9.77, 6.074], [1.937, 3.757, 10.006], [9.098, 7.178, 5.448], [3.725, 9.862, 5.468], [1.899, 6.135, 6.967], [8.777, 1.26, 10.148], [8.52, 4.809, 8.93], [6.193, 8.57, 13.175], [2.922, 4.879, 6.728], [5.168, 9.394, 6.092], [10.449, 7.977, 7.439], [2.31, 1.594, 16.469], [0.84, 8.941, 5.205], [6.339, 7.626, 9.846], [0.749, 4.653, 12.197], [10.558, 3.053, 14.274], [0.568, 4.558, 13.879], [6.382, 10.398, 5.659], [2.355, 1.893, 7.921], [0.958, 8.683, 10.552], [4.143, 2.306, 9.79], [6.648, 6.203, 10.645], [8.192, 1.866, 5.865], [4.935, 1.426, 10.907], [2.261, 3.598, 5.936], [1.424, 7.608, 9.388], [8.988, 4.465, 5.71], [0.509, 3.892, 10.786], [8.509, 8.3, 11.194], [4.722, 1.758, 23.314], [2.579, 0.552, 15.286], [3.433, 3.511, 23.684], [6.27, 7.035, 18.354], [2.057, 3.51, 22.215], [0.934, 8.76, 21.918], [8.714, 5.253, 21.724], [8.709, 8.755, 21.723], [4.829, 0.039, 19.882], [4.719, 8.758, 23.315], [9.926, 3.574, 19.193], [6.188, 5.259, 21.917], [5.873, 7.008, 23.736], [7.534, 3.554, 20.119], [3.46, 8.758, 21.732], [6.249, 3.564, 18.522], [10.001, 5.969, 17.662], [3.2, 5.206, 16.192], [4.81, 5.626, 14.861], [8.678, 7.007, 23.676], [7.564, -0.026, 20.014], [2.122, 4.85, 14.407], [2.056, 7.011, 22.216], [10.425, 8.789, 17.861], [3.428, 0.008, 23.686], [3.784, 8.746, 19.666], [2.096, 5.181, 18.035], [4.724, 5.258, 23.312], [10.033, 0.216, 19.57], [7.308, 3.51, 22.21], [2.444, 8.84, 18.158], [11.119, 7.011, 23.74], [5.875, 3.509, 23.737], [3.43, 7.011, 23.688], [5.154, 8.818, 18.115], [2.388, 3.398, 20.072], [9.967, 8.758, 23.307], [3.464, 5.262, 21.731], [0.937, 1.76, 21.918], [6.183, 8.76, 21.92], [5.186, 1.872, 18.158], [9.969, 1.759, 23.308], [6.296, 0.137, 18.39], [1.115, -0.11, 18.416], [5.87, 0.01, 23.739], [3.716, 1.802, 19.662], [8.677, 0.011, 23.672], [11.117, 0.009, 23.736], [1.188, 7.06, 18.22], [7.456, 5.262, 18.092], [8.68, 3.512, 23.685], [7.571, 7.02, 20.029], [7.3, 0.01, 22.207], [8.711, 1.767, 21.724], [8.985, 8.768, 19.545], [0.94, 5.261, 21.923], [11.122, 3.508, 23.738], [2.255, 0.041, 20.118], [2.054, 0.01, 22.214], [9.969, 5.257, 23.31], [2.309, 6.976, 19.996], [2.468, 7.017, 16.351], [7.303, 7.01, 22.206], [4.793, 6.884, 19.707], [3.486, 5.123, 19.573], [7.709, 8.564, 18.027], [4.756, 5.018, 17.772], [3.462, 1.756, 21.733], [9.0, 5.405, 19.5], [6.185, 1.76, 21.919], [8.896, 1.938, 19.657], [11.165, 1.315, 16.887], [10.063, 5.595, 14.586], [7.967, 0.523, 14.73], [7.671, 1.906, 18.109], [10.63, 3.828, 16.829], [5.804, 6.545, 15.035], [10.155, 7.091, 19.852], [3.972, 4.453, 12.668], [7.555, 8.95, 12.371], [4.881, 3.593, 19.957], [10.129, 8.186, 11.335], [7.745, 1.727, 12.676], [8.774, 7.09, 15.934], [0.049, 0.679, 14.563], [6.422, 7.156, 13.942], [6.807, -0.01, 15.157], [6.234, 0.036, 16.356], [3.935, 9.118, 15.999]]}, "run_times": ["melt and quench of 2 cells with the learned potential PET-MAD, 64 runs (161 atoms): 2,542 to 6,473 s each on 4 vCPUs (AMD EPYC, Intel Xeon).", "r²SCAN relaxation, 127 runs (161 atoms): 115 to 875 s each on 16 vCPUs (AMD EPYC, Intel Xeon).", "HSE06 single point, 4 runs (161 atoms): 391 to 465 s each on 16 vCPUs (AMD EPYC)."]}